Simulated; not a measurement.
{"formula": "BeCdGe2P4", "space_group": "I-4", "property": "relaxed structure and formation energy", "method": {"name": "r²SCAN", "program": "dft", "known_error": "On compounds other than oxides and halides in our tests, it missed measured formation enthalpies by 0.06 eV per atom and volumes by 1.6% on average. Its competing phases and elements may have used one too. Put on one zero, their energies agreed within 0.13 meV per atom in nine of ten, but about one magnetic run in fifty ended in another state."}, "notes": ["A learned potential took the relaxation's first steps, and DFT finished it. No distortion of lower symmetry was looked for, except any that an order of spins or orbitals brings, so the crystal may be unstable against one.", "The hull is built from a list of measured and predicted phases of these elements, in the same method. Most of those were relaxed by a learned potential and then loosely by DFT, which in a few left the potential's cell as it was.", "A label such as Ge1 counts that element's sites, in the structure's order.", "The formation energy is relative to hcp Be, hcp Cd, diamond Ge and black P (measured enthalpies usually start from red P or else from white P, which lies higher).", "Our list of phases has no other structure of this formula, so none was compared.", "The gap in r²SCAN is typically 20 to 30% too narrow, by our tests."], "structure": {"cell": {"a": 5.444, "c": 10.735}, "sites": [["Be", "2a", 0, 0, 0], ["Cd", "2c", 0, 0.5, 0.25], ["Ge", "2b", 0, 0, 0.5], ["Ge", "2d", 0, 0.5, 0.75], ["P", "8g", 0.2247, 0.2538, 0.8854]], "relaxed_in": "r²SCAN", "before_relaxation": {"source": "a calculated one from the Open Quantum Materials Database", "space_group": "I-4", "cell": {"a": 5.474, "c": 10.817}, "sites": [["Be", "2a", 0, 0, 0], ["Cd", "2c", 0, 0.5, 0.25], ["Ge", "2b", 0, 0, 0.5], ["Ge", "2d", 0, 0.5, 0.75], ["P", "8g", 0.2233, 0.2519, 0.8858]]}}, "values": {"formation_energy_eV_per_atom": -0.212, "energy_above_hull_meV_per_atom": 44, "cohesive_energy_eV_per_atom": 3.48, "band_gap_eV": 1.25, "gap_is_direct": false, "least_direct_gap_eV": 1.53, "density_g_per_cm3": 4.08, "volume_Å3_per_atom": 19.88, "magnetic_order": "none", "dimensions_of_bonding": 3, "is_polar": false, "nearest_neighbours_Å": {"Be–P": 2.22, "Ge–P": 2.32, "Cd–P": 2.5}, "neighbours": {"Be": "4 P at 2.22 Å [BeP₄ tetrahedron]", "Cd": "4 P at 2.50 Å [CdP₄ tetrahedron]", "Ge1": "4 P at 2.36 Å [GeP₄ tetrahedron, angles 106 to 117°]", "Ge2": "4 P at 2.32 Å [GeP₄ tetrahedron, angles 103 to 113°]", "P": "1 Be at 2.22 Å, 2 Ge at 2.32 and 2.36 Å and 1 Cd at 2.50 Å"}, "shortest_distances_of_other_pairs_Å": {"Be–Cd": 3.82, "Be–Ge": 3.82, "Cd–Ge": 3.82, "Ge–Ge": 3.82}, "lowest_mixture_of_other_formulas": [{"formula": "BeGeP2", "space_group": "I-42d", "share_of_atoms": 0.5, "formation_energy_eV_per_atom": -0.341, "structure_is_from": "the Materials Project"}, {"formula": "CdGeP2", "space_group": "I-42d", "share_of_atoms": 0.5, "formation_energy_eV_per_atom": -0.171, "structure_is_from": "the Materials Project"}], "energy_above_that_mixture_meV_per_atom": 44}, "notes_on_the_results": {"notes": ["Through its 4 P, Be shares corners with 4 Cd and 8 Ge. Through its 4 P, Cd shares corners with 4 Be and 8 Ge. Through its 4 P, each Ge shares corners with 4 Be, 4 Cd and 4 Ge (Ge–P–Ge 109°).", "No moments survive from a start with parallel spins.", "The band gap is indirect, from Γ to the zone-boundary point k = (0.5, 0.5, 0). The least direct gap lies at Γ. Here k is in the reciprocal axes of the conventional cell."]}, "run_times": {"relaxation_and_ground_state": ["The learned potential PET-MAD, first guess at the structure, which DFT may not use (8 atoms): 14 s on 4 vCPUs (Intel Xeon).", "r²SCAN single point, 2 runs (8 atoms): 9 s (75 k-points, spin-polarised) and 14 s (245 k-points) on 4 vCPUs.", "r²SCAN relaxation (8 atoms, 75 k-points, 5 steps): 14 s on 4 vCPUs (Intel Xeon Platinum 8488C).", "r²SCAN single point with band energies, 2 runs (8 atoms, 75 k-points): 10 s (bands at 21 k-points) and 14 s (bands at 81 k-points) on 4 vCPUs (AMD EPYC).", "Together these used 5.0 vCPU-minutes."]}}